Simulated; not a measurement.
{"formula": "C30H22F10N2O4", "space_group": "P-1", "property": "band gap", "method": {"name": "HSE06, without phonons or spin–orbit coupling, but for the values that name the coupling", "program": "dft", "known_error": ""}, "notes": ["Coordinates of k are in the reciprocal axes of the conventional cell."], "values": {"band_gap_eV": 3.55, "gap_type": "direct", "valence_top_at": "zone-boundary point k = (0, 0, 0.5)", "conduction_bottom_at": "zone-boundary point k = (0, 0, 0.5)", "least_direct_gap_eV": 3.55, "band_gap_with_spin_orbit_eV": 3.56}, "structure": {"cell": {"a": 6.904, "b": 7.102, "c": 13.941, "alpha": 92.09, "beta": 105.03, "gamma": 90.39}, "sites": [["C", "2i", 0.0243, 0.0131, 0.0566], ["C", "2i", 0.1574, 0.1549, 0.2694], ["C", "2i", 0.1723, 0.2559, 0.1877], ["C", "2i", 0.2116, 0.4882, 0.7586], ["C", "2i", 0.1996, 0.1327, 0.4525], ["C", "2i", 0.2167, 0.24, 0.3643], ["C", "2i", 0.2372, 0.6123, 0.6884], ["C", "2i", 0.247, 0.4411, 0.2], ["C", "2i", 0.2575, 0.5405, 0.8594], ["C", "2i", 0.2908, 0.4244, 0.3759], ["C", "2i", 0.3076, 0.5262, 0.2945], ["C", "2i", 0.3115, 0.7929, 0.7176], ["C", "2i", 0.3327, 0.7226, 0.8873], ["C", "2i", 0.3595, 0.8476, 0.8175], ["C", "2i", 0.3917, 0.723, 0.3098], ["H", "2i", 0.0963, 0.0133, 0.259], ["H", "2i", 0.0972, 0.0118, 0.4304], ["H", "2i", 0.1306, 0.2666, 0.0364], ["H", "2i", 0.1566, 0.3086, 0.8987], ["H", "2i", 0.1467, 0.2223, 0.5054], ["H", "2i", 0.2571, 0.5182, 0.1355], ["H", "2i", 0.3298, 0.8037, 0.3628], ["H", "2i", 0.3336, 0.4921, 0.4496], ["H", "2i", 0.3606, 0.7967, 0.2406], ["H", "2i", 0.3457, 0.0797, 0.4922], ["H", "2i", 0.4458, 0.2766, 0.6593], ["O", "2i", 0.0156, 0.11, 0.891], ["O", "2i", 0.2265, 0.4266, 0.9287], ["N", "2i", 0.1116, 0.1805, 0.0897], ["F", "2i", 0.1364, 0.3148, 0.7292], ["F", "2i", 0.1885, 0.5586, 0.5923], ["F", "2i", 0.3337, 0.9133, 0.6498], ["F", "2i", 0.3724, 0.7806, 0.9829], ["F", "2i", 0.4303, 1.0212, 0.8467]], "relaxed_in": "r²SCAN+rVV10", "starting_structure": "a measured one from the Crystallography Open Database"}, "ground_state": {"method": "r²SCAN+rVV10", "program": "dft", "energy_above_hull_meV_per_atom": 320, "band_gap_eV": 2.78, "magnetic_order": "none"}, "notes_on_the_results": {"notes": ["The conduction bands are as low at the zone-boundary point k = (0.5, 0, 0), to within 0.01 eV.", "The gap with spin–orbit coupling is HSE06's, plus the 0.01 eV that the coupling adds to the gap in r²SCAN on this structure.", "The remaining notes are on the crystal's structure and ground state.", "Its volume ends 7% smaller than in the measured structure from which it began. The calculation leaves out thermal and zero-point expansion."]}, "run_times": {"this_property": ["HSE06 single point with band energies (68 atoms, 18 k-points, bands at 8 k-points): 97 s on 32 vCPUs (Intel Xeon).", "r²SCAN single point, 2 runs (68 atoms): 9 s (18 k-points) and 24 s (72 k-points) on 16 vCPUs (AMD EPYC).", "r²SCAN single point with band energies, 2 runs (68 atoms, 18 k-points): 49 s (bands at 95 k-points) and 67 s (bands at 58 k-points) on 16 vCPUs (Intel Xeon).", "r²SCAN+SOC single point with band energies (68 atoms, 18 k-points, with a search for the band edges over many further k-points): 75 s on 16 vCPUs (Intel Xeon).", "Together these used 1.9 vCPU-hours.", "Of these, the runs added for a study of the band edges with spin–orbit coupling (methods run: r²SCAN, r²SCAN+SOC) used 60 vCPU-minutes.", "A calculation may also rest on runs that weren't added for it."]}}